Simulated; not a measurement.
{"formula": "Sc2Cr4Al3C3", "space_group": "C2/c", "property": "altermagnetism and spin splitting", "method": {"name": "r²SCAN", "program": "dft", "known_error": "Its classing of a given order agreed with a second analysis for all 137 antiferromagnets in our tests, so it is as sure as the calculated order and structure."}, "notes": ["The remaining notes are on the crystal's structure and ground state.", "r²SCAN can give a metal moments that are too large, or that the real one lacks, and can choose the wrong order."], "values": {"is_altermagnet": false, "largest_spin_moment_within_a_sphere_μB": 1.38, "best_other_order_less_best_altermagnet_meV_per_magnetic_atom": -33}, "structure": {"cell": {"a": 9.067, "b": 5.243, "c": 13.227, "beta": 103.43}, "sites": [["Sc", "8f", 0.0422, 0.0799, 0.889], ["Cr", "8f", 0.1083, 0.4057, 0.0749], ["Cr", "8f", 0.2306, 0.4213, 0.4251], ["Al", "4e", 0, 0.4258, 0.25], ["Al", "8f", 0.2456, 0.1605, 0.2508], ["C", "4c", 0.25, 0.25, 0], ["C", "8f", 0.087, 0.2614, 0.4998]], "relaxed_in": "r²SCAN", "starting_structure": "a calculated one from the Open Quantum Materials Database"}, "ground_state": {"method": "r²SCAN", "program": "dft", "energy_above_hull_meV_per_atom": 0, "magnetic_order": "antiferromagnetic"}, "notes_on_the_results": {"notes": ["In the calculated order, spins are opposed in all of the Cr1–Cr1 pairs at 2.64 Å and in all of the Cr2–Cr2 pairs at 2.64 Å. An element's sites are numbered as they come in the structure. The real crystal's pattern can be another.", "It isn't an altermagnet, since an inversion takes one spin's atoms to the other's, which makes the two spins' bands the same at every k-point. Of the orders that were searched, the best altermagnet lies 33 meV per Cr higher. That compares the best order of each sort on the structure and k-points of the search's rougher runs, and so leaves out what each gains by relaxing."]}}